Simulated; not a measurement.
{"formula": "SrNpIrO6", "space_group": "P-31c", "property": "band gap", "method": {"name": "HSE06, without phonons or spin–orbit coupling", "program": "dft", "known_error": "We have no test on such magnets, and in our tests on four magnetic dioxides of actinides HSE06 missed the measured gap by 0.3 eV on average."}, "notes": ["Whether the gap is direct is judged in the zone of the magnetic cell, which is twice as large as the crystal's primitive cell and folds its bands.", "Spin–orbit coupling, which is left out, splits a partly filled f shell, and may change this gap markedly.", "The remaining notes are on the crystal's structure and ground state.", "A partly filled 5f shell has several states in r²SCAN, and a calculation can end in one that is up to 0.1 eV per atom above the lowest, with another gap and another ranking of the magnetic orders.", "The ground state's moments on neptunium are the spins alone, without the orbital moments that spin–orbit coupling brings. The real moments on neptunium, and their order, may be quite different, or they may vanish.", "r²SCAN puts the filled 5f levels of neptunium too high and the empty ones too low, so the real gap may be much wider than r²SCAN's, as it was by 1.5 to 2 eV in our tests of three dioxides.", "The magnetic orders were compared without spin–orbit coupling, which is strong on Ir, and can change which is lowest.", "r²SCAN can choose the wrong magnetic order, or give one to a crystal that really has none."], "caution": "Some of these results are doubtful; see the notes after them.", "values": {"band_gap_eV": 1.62, "gap_type": "indirect", "least_direct_gap_eV": 1.67, "band_gap_with_spin_orbit_eV": null}, "structure": {"cell": {"a": 5.301, "c": 11.087}, "sites": [["Sr", "2b", 0, 0, 0], ["Np", "2c", "1/3", "2/3", 0.25], ["Ir", "2d", "2/3", "1/3", 0.25], ["O", "12i", 0.0124, 0.3654, 0.648]], "relaxed_in": "r²SCAN", "starting_structure": "a calculated one from the Alexandria database"}, "ground_state": {"method": "r²SCAN", "program": "dft", "energy_above_hull_meV_per_atom": 106, "band_gap_eV": 0.45, "band_gap_with_spin_orbit_eV": 0.37, "magnetic_order": "antiferromagnetic"}, "notes_on_the_results": {"notes": ["HSE06 can hold up moments and open a false gap in a compound of a 4d or 5d metal that is really a metal, as many ruthenates and molybdates are.", "HSE06 with spin–orbit coupling isn't set up here for magnets. The change that the coupling makes in r²SCAN would leave a gap of 1.53 eV, but what it does to this partly filled shell there needn't hold in HSE06.", "The remaining notes are on the crystal's structure and ground state.", "In its magnetic order, a distortion strains the crystal by up to 0.9% and shifts atoms by up to 0.05 Å, which is averaged out in the structure that is given.", "The ground state's band edges weren't searched for again with spin–orbit coupling, so its gap with that may be too wide."]}, "run_times": {"this_property": ["HSE06 single point with band energies, 2 runs (36 atoms, 16 k-points, bands at 5 k-points, spin-polarised): 8.9 to 12 min each on 32 vCPUs (Intel Xeon).", "PBEsol+U single point, 2 runs (36 atoms, 4 k-points, spin-polarised): 23 to 38 s each on 4 vCPUs (Intel Xeon).", "PBEsol+U search for the lowest filling of the orbitals (36 atoms, 4 k-points, spin-polarised, light settings): 93 s on 4 vCPUs (Intel Xeon).", "Together these used 11 vCPU-hours."]}}